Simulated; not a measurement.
{"formula": "HoAl3", "space_group": "R-3m", "property": "Seebeck coefficient against doping and temperature", "of": {"carriers": "holes"}, "method": {"name": "Boltzmann equation at a constant relaxation time, on r²SCAN's bands with spin–orbit coupling", "program": "VASP 6.6.1 and BoltzTraP2 26.3.1", "known_error": "In our tests on six undoped semimetals at 300 K, it had the wrong sign in four, and missed the measured coefficients by 9 to 177 μV/K. In later tests with our DFT code on ScAs and WSi₂, whose bands overlap by over 1 eV, it had the right signs, and missed their small coefficients by up to 7 μV/K. Our only test on a doped crystal whose bands overlap by over 0.1 eV in r²SCAN was Cu₃SbSe₄, which is really a semiconductor, and there it missed measured coefficients by up to 340 μV/K."}, "notes": ["The bands are VASP's, with its own PAW files, since our DFT code can't give spin–orbit coupling with the PAW files that we made to hold 4f in the core. So their gap without the coupling can differ from the ground state's.", "Each mass is that of one parabolic band with as many holes and the same conductivity or Seebeck coefficient. Those are of the holes alone, and count the undoped crystal's own among them.", "The values without an axis are for grains of all orientations side by side.", "While one sign of carrier conducts, the coefficient depends on how the relaxation time changes with energy, and not on its length. The second set of values has scattering in proportion to the density of states, which in doped crystals missed measurements by more, nearly always falling short, and sometimes had the wrong sign. Among undoped semimetals it had the measured sign in CoSi, NbP, NbAs, TaAs and ScAs, but on r²SCAN's bands not in Fe₂VAl.", "Doping only moves the Fermi level in the static crystal's bands, which is crude at 10²¹ per cm³. Phonon drag and polarons are left out, and whether the crystal can be so doped or so heated isn't calculated.", "The remaining notes are on the crystal's structure and ground state.", "Ho is calculated as trivalent, with its 4f electrons held in the core, so their moment and levels are left out. Its PAW file is pslibrary's, regenerated with an added f projector that was set by agreement with VASP."], "caution": "Some of these results are doubtful; see the notes after them.", "values": {"seebeck_coefficient_microvolt_per_K": null}, "structure": {"cell": {"a": 6.127, "c": 21.019}, "sites": [["Ho", "3a", 0, 0, 0], ["Ho", "6c", 0, 0, 0.2183], ["Al", "9e", 0.5, 0, 0], ["Al", "18h", 0.1476, 0.8524, 0.5564]], "relaxed_in": "r²SCAN", "starting_structure": "a calculated one from the Materials Project"}, "ground_state": {"method": "r²SCAN", "program": "our DFT code", "energy_above_hull_meV_per_atom": 0, "magnetic_order_without_4f_moments": "none"}, "notes_on_the_results": {"notes": ["The interpolation misses further points by about 26 meV and puts a band edge 42 meV beyond every calculated level, which is more than our check allows. So the figures are only a guide, and aren't counted as this crystal's values.", "The undoped crystal's own electrons and holes change the coefficient by 10 μV/K or more up to 10²¹ per cm³ at 300 K, up to 10²¹ at 600 K and up to 10²¹ at 900 K, and the second set's often at heavier doping and lower temperature too. Those values hang on the overlap, and on giving electrons and holes the same relaxation time. r²SCAN can close a real gap.", "The bands have an overlap of 1.64 eV, against an overlap of 1.64 eV without spin–orbit coupling. A narrow gap or an overlap can change much with the method, and these results with it. The 4f electrons of Ho are held in the core. That leaves out their moments, which would scatter the carriers, and their levels, which may lie in the gap and trap them.", "Within 0.3 eV of their top, the valence bands have maxima at a point near k = (0.17, 0.44, 0.14) (12 valleys), at a point near k = (0.22, 0.24, 1.49) (6 valleys, 0.14 eV lower), at a point near k = (0.15, 0.15, 0) (6 valleys, 0.17 eV lower), at a point near k = (0, 0.19, 0.14) (6 valleys, 0.23 eV lower) and further off at other points. Here k is in the reciprocal axes of the conventional cell. Valleys with a barrier of under 15 meV between them count as one.", "BoltzTraP2 interpolated the bands from 687 k-points that symmetry leaves distinct, and misses further points in and around the overlap by about 26 meV.", "If the real crystal has a gap, even HSE06 may leave it too narrow or closed, since the structure was relaxed without one, which can move the bonds that set it.", "The undoped values hang on the overlap, and the coefficient above all on the assumption that electrons and holes have the same relaxation time. At 600 and 900 K the two sets disagree even in its sign, so the bands alone don't settle it.", "The highest power factor is sought among the dopings of 10¹⁷ to 10²¹ per cm³ that give the coefficient the carriers' own sign, and leave the Fermi level within 0.5 eV of the overlap. At 300, 600 and 900 K it is still rising at one of those limits. At 300, 600 and 900 K its coefficient is under 100 μV/K in size, so the carriers' own conduction of heat would leave a poor thermoelectric."]}, "run_times": {"this_property": ["VASP, r²SCAN single point, 2 runs (12 atoms): 46 s (25 k-points, light settings) and 3.4 min (245 k-points) on 4 vCPUs (Intel Xeon).", "VASP, r²SCAN single point with band energies (12 atoms, 200 k-points, bands at 90 k-points): 2.4 min on 16 vCPUs (AMD EPYC).", "VASP, r²SCAN+SOC single point with band energies, 4 runs (12 atoms, 245 k-points): from 13 min (bands at 28 k-points) to 45 min (bands at 259 k-points) on 16 vCPUs (AMD EPYC), summing to 2.2 h.", "BoltzTraP2, band interpolation and Boltzmann transport (12 atoms, 14 bands, 687 irreducible k-points): 28 s on 4 vCPUs (AMD EPYC).", "BoltzTraP2, band interpolation and search for valleys (12 atoms, 14 bands, 687 irreducible k-points): 17 s on 4 vCPUs (AMD EPYC).", "Together these used 36 vCPU-hours."]}}